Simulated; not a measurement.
{"formula": "K2GaAlSe4", "space_group": "I-4", "property": "refractive index and optical absorption", "method": {"name": "r²SCAN+rVV10 by independent particles, moved to HSE06's gap, without excitons, local fields, phonons or spin–orbit coupling", "program": "dft", "known_error": "In our tests on 54 crystals with direct gaps over 1.2 eV, it missed the refractive index measured below the gap by 3% on average, while Abbe numbers were about a quarter too high, and absorption near the edge was often only half the measured."}, "notes": ["The onsets share the error of HSE06's gap. In our tests on 150 semiconductors to which it gave 1 to 4 eV, HSE06 missed the measured gap by 0.3 eV on average, and was up to about 1 eV too narrow in ionic ones.", "The remaining notes are on the crystal's structure and ground state.", "The gap in r²SCAN+rVV10 is typically 20 to 30% too narrow, by our tests."], "values": {"refractive_index_at_long_wavelengths": 2.2, "electronic_permittivity": 4.85, "refractive_index_at_589_nm": 2.32, "refractive_index_at_589_nm_by_polarisation": {"across c": 2.37, "along c": 2.22}, "birefringence_at_long_wavelengths": 0.137, "birefringence_at_589_nm": 0.143, "abbe_number": 14, "onset_of_direct_absorption_at_1_per_μm_eV": 3.37, "onset_above_band_gap_eV": 0.14, "onset_of_direct_absorption_at_10_per_μm_eV": 4.04, "direct_absorption_at_589_nm_per_μm": 0, "efficiency_of_an_ideal_solar_cell_0.5_μm_thick_by_direct_absorption_percent": 1.9}, "structure": {"cell": {"a": 7.24, "c": 8.533}, "sites": [["K", "2a", 0, 0, 0], ["K", "2c", 0, 0.5, 0.25], ["Ga", "2b", 0, 0, 0.5], ["Al", "2d", 0, 0.5, 0.75], ["Se", "8g", 0.1602, 0.2497, 0.6283]], "relaxed_in": "r²SCAN+rVV10", "starting_structure": "a calculated one from the Alexandria database"}, "ground_state": {"method": "r²SCAN+rVV10", "program": "dft", "energy_above_hull_meV_per_atom": 51, "magnetic_order": "none"}, "notes_on_the_results": {"notes": ["Every transition is moved up by 0.43 eV, which makes the least direct gap 3.22 eV, as in HSE06. That is also its band gap.", "The transition across r²SCAN+rVV10's least direct gap, at Γ, is allowed: its Kane energy 2|p|²/m is 2.46 eV, as a mean over polarisations (0.00 across c and 7.4 along c).", "Some polarisation reaches 1 per μm at 3.24 eV, and at 3.83 eV all of them do, a spread of 0.59 eV. By axis, it is first reached at 3.83 eV across c and 3.24 eV along c.", "Up to 10 eV, the mean ε₂, smoothed by 0.1 eV, has peaks of 6.2 at 4.5 eV, 8.0 at 5.6 eV and 8.1 at 6.7 eV."]}, "run_times": {"this_property": ["HSE06 single point with band energies (8 atoms, 4×4×4 k-mesh, bands at 1 k-point): 11 s on 16 vCPUs (AMD EPYC).", "r²SCAN+rVV10 single point with independent-particle optics (8 atoms, 72 k-points, 36-point k-mesh for the optics, 90 bands, k·p interpolation between the k-points): 55 s on 4 vCPUs (Intel Xeon).", "r²SCAN+rVV10 single point with independent-particle optics (8 atoms, 72 k-points, 1 k-point for the optics, 18 empty bands): 33 s on 4 vCPUs (Intel Xeon).", "Together these used 8.8 vCPU-minutes."]}}